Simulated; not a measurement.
{"formula": "Sc4FePd", "space_group": "C2/c", "property": "magnetic ground state among collinear orders", "method": {"name": "r²SCAN", "program": "dft", "known_error": "On metals of V to Ni other than oxides and halides in our tests, it told rightly whether a magnet has a net moment or is an antiferromagnet in 82 of 96, made strong magnets' net moments 14% too large on average, and gave moments to 13 of 22 that have no magnetic order. Its competing phases and elements may have used any of our builds. Put on one zero, their energies agreed within 0.13 meV per atom in nine of ten, but about one magnetic run in fifty ended in another state."}, "notes": ["The moments are spins alone, and a site's is that within a sphere whose radius is about 0.4 of its atom's shortest bond.", "A label such as Sc1 counts that element's sites, in the structure's order.", "r²SCAN puts the magnetic metals Cr, Fe and Co too low in energy beside many of their compounds, so one that has been made can seem unstable, most of all where that element is among its competing phases.", "Plain r²SCAN's moments in the antiferromagnetic metals that we tested were about right where the measured ones are large, but 1 to 2 μB too high where those are about 2 μB or less. Plain r²SCAN also gives moments, small or large, to many metals that have no magnetic order."], "caution": "Some of these results are doubtful; see the notes after them.", "structure": {"cell": {"a": 8.246, "b": 12.089, "c": 5.68, "beta": 120.36}, "sites": [["Sc", "8f", 0.1202, 0.1736, 0.093], ["Sc", "8f", 0.2076, 0.4344, 0.2957], ["Fe", "4e", 0, 0.9997, 0.25], ["Pd", "4e", 0, 0.6373, 0.25]], "relaxed_in": "r²SCAN", "starting_structure": "a calculated one from the Alexandria database"}, "values": {"magnetic_order": "antiferromagnetic", "kind_of_order_is_decided_in_this_method": true, "net_moment_μB_per_formula_unit": 0.0, "site_moments_μB": {"Sc1": [0.31, -0.31], "Sc2": [0.29, -0.29], "Fe": [1.65, -1.65], "Pd": [0.04, -0.04]}, "list_of_orders": [{"order": "the ground state's order (spins opposed in none of the Fe–Fe pairs at 2.84 Å and all at 7.00 Å)", "energy_meV_per_magnetic_atom": -6.9}, {"order": "parallel spins on Fe", "energy_meV_per_magnetic_atom": 0}, {"order": "spins opposed in none of the Fe–Fe pairs at 2.84 Å and 1/4 at 7.00 Å", "energy_meV_per_magnetic_atom": 11.8}, {"order": "spins opposed in none of the Fe–Fe pairs at 2.84 Å and half at 7.00 Å", "energy_meV_per_magnetic_atom": 23}, {"order": "spins opposed in all of the Fe–Fe pairs at 2.84 Å and none at 7.00 Å", "energy_meV_per_magnetic_atom": 92}]}, "ground_state": {"method": "r²SCAN", "program": "dft", "energy_above_hull_meV_per_atom": 97}, "notes_on_the_results": {"notes": ["By their coarse meshes of k-points, the list's energies can be several meV off.", "Spins are parallel out to 5.68 Å, and opposed in all of the Fe–Fe pairs at 7.05 Å and in none at 7.24 Å. The spins form alternating (010) layers, 6.0 Å apart.", "This is the lowest state found from 18 collinear starts. The list's distances and energies, per Fe, are from rougher runs with fewer k-points, on the structure relaxed from parallel spins. With the two compared states relaxed and with the full k-points, this state lies 9.3 meV per Fe below the state whose large Fe spins are parallel. The list leaves out further states, from +50 up."]}}